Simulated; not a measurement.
{"formula": "Be2SiO4", "space_group": "R-3", "property": "Seebeck coefficient against doping and temperature", "of": {"carriers": "electrons"}, "method": {"name": "Boltzmann equation at a constant relaxation time, on HSE06's bands with spin–orbit coupling, as our own script fitted them to its levels and r²SCAN's", "program": "The DFT code and BoltzTraP2 26.3.1", "known_error": "In our only tests with gaps over 1 eV in r²SCAN, on three oxides and TiCoSb, whose gaps reach 2.2 eV, it fell short of all 14 measured coefficients, typically by a third."}, "notes": ["BoltzTraP2 interpolated the bands from 164 k-points that symmetry leaves distinct, and misses further points near the edges by about 1 meV.", "Each mass is that of one parabolic band with as many electrons and the same conductivity or Seebeck coefficient.", "The values without an axis are for grains of all orientations side by side.", "While one sign of carrier conducts, the coefficient depends on how the relaxation time changes with energy, and not on its length. The second set of values has scattering in proportion to the density of states, which in doped crystals missed measurements by more, nearly always falling short, and sometimes had the wrong sign.", "The highest power factor is sought among the dopings of 10¹⁷ to 10²¹ per cm³ that give the coefficient the carriers' own sign, and leave the Fermi level within 0.5 eV of the gap.", "Doping only moves the Fermi level in the static crystal's bands, which is crude at 10²¹ per cm³. Phonon drag and polarons are left out, and whether the crystal can be so doped or so heated isn't calculated.", "The remaining notes are on the crystal's structure and ground state.", "The gap in r²SCAN is typically 20 to 30% too narrow, by our tests."], "caution": "Some of these results are doubtful; see the notes after them.", "structure": {"cell": {"a": 12.465, "c": 8.241}, "sites": [["Be", "18f", 0.0156, 0.21, 0.4156], ["Be", "18f", 0.0174, 0.2117, 0.0844], ["Si", "18f", 0.0159, 0.2115, 0.7499], ["O", "18f", 0, 0.6671, 0.5834], ["O", "18f", 0.0868, 0.2089, 0.5847], ["O", "18f", 0.0881, 0.2095, 0.2498], ["O", "18f", 0.0877, 0.2098, 0.9152]], "relaxed_in": "r²SCAN", "starting_structure": "a measured one from the Crystallography Open Database"}, "values": {"net_doping_per_cm3": [1e+18, 1e+19, 1e+20, 1e+21], "seebeck_coefficient_microvolt_per_K": {"300 K": [-406, -214, -69, null], "600 K": [-495, -300, -125, null], "900 K": [-549, -352, -168, null]}, "seebeck_coefficient_with_scattering_by_density_of_states_microvolt_per_K": {"300 K": [-358, -172, -45, null], "600 K": [-447, -253, -89, null], "900 K": [-499, -303, -125, null]}, "seebeck_coefficient_by_axis_microvolt_per_K": {"a": {"300 K": [-406, -214, -69, null], "600 K": [-495, -300, -125, null], "900 K": [-549, -352, -168, null]}, "c": {"300 K": [-406, -215, -69, null], "600 K": [-496, -300, -125, null], "900 K": [-549, -352, -168, null]}}, "conductivity_over_relaxation_time_1e18_per_ohm_m_s": {"300 K": [0.055, 0.55, 5.3, null], "600 K": [0.054, 0.54, 5.2, null], "900 K": [0.052, 0.52, 5.1, null]}, "conductivity_over_relaxation_time_by_axis_1e18_per_ohm_m_s": {"a": {"300 K": [0.055, 0.55, 5.3, null], "600 K": [0.054, 0.54, 5.2, null], "900 K": [0.052, 0.52, 5.1, null]}, "c": {"300 K": [0.055, 0.55, 5.3, null], "600 K": [0.054, 0.54, 5.2, null], "900 K": [0.052, 0.52, 5.1, null]}}, "fermi_level_above_the_conduction_band_bottom_eV": {"300 K": [-0.06, 0.01, 0.15, null], "600 K": [-0.17, -0.04, 0.13, null], "900 K": [-0.3, -0.12, 0.11, null]}, "conductivity_mass_in_electron_masses": {"300 K": [0.51, 0.51, 0.53, null], "600 K": [0.52, 0.53, 0.54, null], "900 K": [0.54, 0.54, 0.55, null]}, "seebeck_mass_in_electron_masses": {"300 K": [0.51, 0.51, 0.51, null], "600 K": [0.51, 0.51, 0.51, null], "900 K": [0.51, 0.51, 0.52, null]}, "highest_power_factor_over_relaxation_time_1e10_W_per_m_K2_s": {"300 K": 2.9, "600 K": 8.2, "900 K": 15}, "doping_at_that_power_factor_per_cm3": {"300 K": 3e+19, "600 K": 9e+19, "900 K": 2e+20}, "seebeck_coefficient_at_that_power_factor_microvolt_per_K": {"300 K": -131, "600 K": -132, "900 K": -134}, "gap_of_these_bands_eV": 7.89}, "ground_state": {"method": "r²SCAN", "program": "dft", "energy_above_hull_meV_per_atom": 0, "magnetic_order": "none"}, "notes_on_the_results": {"notes": ["The bands are r²SCAN's, corrected by a fit to HSE06's own levels at 36 k-points. Near the edges the fit misses a point that is left out of it by about 1 meV, on average.", "The bands have a gap of 7.89 eV, against a gap of 6.70 eV in r²SCAN with spin–orbit coupling.", "Within 0.3 eV of their bottom, the conduction bands have minima at Γ (one valley).", "A null Seebeck coefficient at one doping is where the Fermi level would lie over 0.5 eV beyond the gap, which wasn't calculated."]}, "run_times": {"this_property": ["r²SCAN+SOC single point with band energies, 5 runs (42 atoms, 3×3×3 k-mesh): from 27 s (bands at 6 k-points) to 83 s (bands at 27 k-points) on 16 vCPUs, summing to 4.1 min.", "Gaussian-process model of a hybrid's correction to the bands, 3 runs: 2 to 3 s each on 4 vCPUs (AMD EPYC), summing to 7 s.", "HSE06+SOC single point with band energies, 5 runs (42 atoms, 3×3×3 k-mesh, bands at 6 k-points, light settings): 2.8 to 7.4 min each on 32 vCPUs (Intel Xeon), summing to 21 min.", "BoltzTraP2, band interpolation and Boltzmann transport (42 atoms, 17 bands, 164 irreducible k-points): 6 s on 4 vCPUs (AMD EPYC).", "BoltzTraP2, band interpolation and search for valleys (42 atoms, 17 bands, 164 irreducible k-points): 3 s on 4 vCPUs (AMD EPYC).", "Together these used 12 vCPU-hours."]}}